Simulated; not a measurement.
{"formula": "Ba4RhAg", "space_group": "C2/c", "property": "plasma frequency and Fermi velocity", "method": {"name": "r²SCAN", "program": "The DFT code and BoltzTraP2 26.3.1", "known_error": "In our tests on 28 metals, its plasma frequencies missed the measured ones by 13% in the median and were mostly too high, most of all in the magnets Fe and FeSn, at 1.7 and 2.6 times the measured."}, "notes": ["BoltzTraP2 interpolated the bands from 2519 irreducible k-points. The sums over the Fermi surface are at 300 K, without spin–orbit coupling. The plasma frequency is Drude's, unscreened. All electrons are taken to have one mean free path λ, which isn't calculated. Correlations that make electrons heavier are left out."], "structure": {"cell": {"a": 17.157, "b": 7.906, "c": 7.97, "beta": 113.26}, "sites": [["Ba", "8f", 0.1234, 0.0448, 0.0536], ["Ba", "8f", 0.1383, 0.4562, 0.6556], ["Rh", "4c", 0.25, 0.25, 0], ["Ag", "4e", 0, 0.2619, 0.25]], "relaxed_in": "r²SCAN", "starting_structure": "a calculated one from the Alexandria database"}, "values": {"plasma_frequency_eV": 1.34, "rms_fermi_velocity_1e5_m_per_s": 3.14, "resistivity_times_mean_free_path_1e-16_ohm_m2": 90.2, "lowest_plasma_frequency_eV": 1.22, "highest_plasma_frequency_eV": 1.52, "resistivity_times_mean_free_path_along_best_axis_1e-16_ohm_m2": 73.7, "resistivity_times_mean_free_path_along_worst_axis_1e-16_ohm_m2": 102}, "ground_state": {"method": "r²SCAN", "program": "dft", "energy_above_hull_meV_per_atom": 49, "magnetic_order": "none"}, "notes_on_the_results": {"notes": ["The plasma frequency is 1.52 eV at 5° from c, 1.27 along b and 1.22 at 5° from the normal to the bc plane, with a root mean square of 1.34. On their own k-mesh, these sums have 0.29 states per eV and atom at the Fermi level.", "The resistivity times λ is 73.7 × 10⁻¹⁶ Ω m² at 6° from c, 101 at 6° from the normal to the bc plane and 102 along b, with a harmonic mean of 90.2."]}, "run_times": {"this_property": ["r²SCAN single point with band energies, 10 runs (12 atoms, 96 k-points): from 18 s (bands at 53 k-points) to 3.0 min (bands at 914 k-points) on 16 vCPUs (Intel Xeon), summing to 13 min.", "BoltzTraP2, band interpolation and Boltzmann transport, 5 runs (12 atoms, 7 bands): from 3 s (53 irreducible k-points) to 32 s (2,519 irreducible k-points) on 4 vCPUs, summing to 46 s.", "Together these used 3.5 vCPU-hours."]}}